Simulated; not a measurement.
{"formula": "La2Ni4IrSb3", "space_group": "P-4m2", "property": "magnetic ground state among collinear orders", "method": {"name": "r²SCAN", "program": "dft", "known_error": "On metals of V to Ni other than oxides and halides in our tests, it told rightly whether a magnet has a net moment or is an antiferromagnet in 82 of 96, made strong magnets' net moments 14% too large on average, and gave moments to 13 of 22 that have no magnetic order. Its competing phases and elements may have used any of our builds. Put on one zero, their energies agreed within 0.13 meV per atom in nine of ten, but about one magnetic run in fifty ended in another state."}, "notes": ["The moments are spins alone, and a site's is that within a sphere whose radius is about 0.4 of its atom's shortest bond.", "A label such as Ni3 counts that element's sites, in the structure's order.", "The values with spin–orbit coupling rest on a further run, with no atom moved and the spins started along c. All the others leave it out.", "Plain r²SCAN's moments in the antiferromagnetic metals that we tested were about right where the measured ones are large, but 1 to 2 μB too high where those are about 2 μB or less. Plain r²SCAN also gives moments, small or large, to many metals that have no magnetic order.", "The magnetic orders were compared without spin–orbit coupling, which is strong on Ir, and can change which is lowest."], "caution": "Some of these results are doubtful; see the notes after them.", "values": {"magnetic_order": "antiferromagnetic", "kind_of_order_is_decided_in_this_method": false, "net_moment_μB_per_formula_unit": 0.0, "site_moments_μB": {"Ni3": [0.41, -0.41], "Ir": [0.5, -0.5]}, "with_spin_orbit": {"sizes_of_spin_moments_μB": {"Ni": {"from": 0.0, "to": 0.35}, "Ir": 0.44}}, "without_it_on_the_same_k_points": {"sizes_of_spin_moments_μB": {"Ni": {"from": 0.0, "to": 0.41}, "Ir": 0.49}}, "list_of_orders": [{"order": "the ground state's order (spins opposed in none of the bridged Ni3–Ni3 pairs at 4.36 Å and all of the Ni3–Ni3 pairs at 8.26 Å)", "energy_meV_per_magnetic_atom": -0.8}, {"order": "parallel spins", "energy_meV_per_magnetic_atom": 0}, {"order": "spins opposed in all of the bridged Ni3–Ni3 pairs at 4.36 Å (0.3 μB on only half of the Ni and 0.3 μB on Ir)", "energy_meV_per_magnetic_atom": 11.7}]}, "structure": {"cell": {"a": 4.363, "c": 10.14}, "sites": [["La", "2g", 0, 0.5, 0.2495], ["Ni", "1a", 0, 0, 0], ["Ni", "1b", 0.5, 0.5, 0], ["Ni", "2g", 0, 0.5, 0.622], ["Ir", "1c", 0.5, 0.5, 0.5], ["Sb", "1d", 0, 0, 0.5], ["Sb", "2g", 0, 0.5, 0.8728]], "relaxed_in": "r²SCAN", "starting_structure": "a calculated one from the Alexandria database"}, "ground_state": {"method": "r²SCAN", "program": "dft", "energy_above_hull_meV_per_atom": 76}, "notes_on_the_results": {"notes": ["By their coarse meshes of k-points, the list's energies can be several meV off.", "The magnetic order is undecided, since the lowest states are too close to rank with confidence. One of them has a net moment of 1.5 μB per formula unit, and the values are for another. Spins are parallel out to 7.96 Å, and opposed in all of the Ni3–Ni3 pairs at 8.26 Å and in none of the Ir–Ir pairs at 8.73 Å. The spins form (001) layers 1.2 to 7.7 Å apart, three up and three down.", "This is the lowest state found from nine collinear starts. The list's distances and energies, per magnetic atom, are from rougher runs with fewer k-points, on the structure relaxed from parallel spins. With the full k-points, and relaxed only where that promised a gain, this state lies 2.1 meV per magnetic atom below parallel spins. Relaxing this order promised next to no gain, so its structure is the one to which the parallel start relaxed. The list leaves out the state without moments, which lies at +14.1. The atoms that count as magnetic here are half of the Ni and all of the Ir."]}}